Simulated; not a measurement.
{"formula": "CaAgF5", "space_group": "P-1", "property": "electric field gradients and quadrupole couplings", "method": {"name": "r²SCAN", "program": "dft", "known_error": "In our tests on 74 crystals, 83 quadrupole couplings of various elements lay typically 10% from the measured ones, and within 25% four times in five, though small ones can be far off."}, "notes": ["The gradients are for atoms at rest. Vzz is the tensor's principal value of largest size. A coupling is the size of eQVzz/h, for the isotope's tabulated quadrupole moment Q (Stone, IAEA, INDC(NDS)-0833, 2021). A site's number counts its element's sites in the structure's order.", "The remaining notes are on the crystal's structure and ground state.", "In our tests on oxides and fluorides of Cu or Ag that is beyond divalent, the gap in r²SCAN was typically 45 to 65% narrower than HSE06's, which may itself be too wide."], "values": {"sites": {"Ag1": {"Vzz_1e21_V_per_m2": -23.4, "asymmetry": 0.22}, "Ag2": {"Vzz_1e21_V_per_m2": -21.6, "asymmetry": 0.35}, "Ca": {"Vzz_1e21_V_per_m2": -5.21, "asymmetry": 0.24, "Vzz_axis": "along a", "isotope": "43Ca", "quadrupole_coupling_size_MHz": 5.14, "highest_NQR_line_MHz": 1.09}, "F1": {"Vzz_1e21_V_per_m2": 20.1, "asymmetry": 0.17}, "F2": {"Vzz_1e21_V_per_m2": 20.1, "asymmetry": 0.12}, "F3": {"Vzz_1e21_V_per_m2": 21.4, "asymmetry": 0.13}, "F4": {"Vzz_1e21_V_per_m2": 21.8, "asymmetry": 0.14}, "F5": {"Vzz_1e21_V_per_m2": -1.84, "asymmetry": 0.62}}}, "structure": {"cell": {"a": 4.184, "b": 5.984, "c": 8.585, "alpha": 97.78, "beta": 97.35, "gamma": 107.8}, "sites": [["Ag", "1a", 0, 0, 0], ["Ag", "1b", 0, 0, 0.5], ["Ca", "2i", 0.0056, 0.4837, 0.2456], ["F", "2i", 0.1113, 0.7233, 0.0453], ["F", "2i", 0.1647, 0.3356, 0.4871], ["F", "2i", 0.1852, 0.9522, 0.8087], ["F", "2i", 0.2801, 0.8955, 0.3644], ["F", "2i", 0.4609, 0.4089, 0.1917]], "relaxed_in": "r²SCAN", "starting_structure": "a calculated one from the Alexandria database"}, "ground_state": {"method": "r²SCAN", "program": "dft", "energy_above_hull_meV_per_atom": 60, "magnetic_order": "none"}, "run_times": {"this_property": ["r²SCAN single point with electric field gradients (14 atoms, 192 k-points): 8 s on 16 vCPUs (AMD EPYC)."]}}